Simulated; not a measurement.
{"formula": "TmAu3", "space_group": "Pmmn", "property": "relaxed structure and ground state", "method": {"name": "B3LYP", "program": "our DFT code", "in_general": "The crystal is relaxed with density functional theory in our DFT code, a plane-wave PAW code, using B3LYP, a hybrid functional that was fitted to molecules, with a fifth of exact exchange, with spin. DFT starts from a learned potential's guess (PET-MAD or PET-OMat) where that lies near the starting structure, and from the starting structure too where the guess goes far. A few collinear magnetic orders are tried wherever a moment survives, and the relaxation keeps the starting symmetry unless such an order lowers it. All this is at 0 K, for perfectly ordered crystals, without zero-point energy, spin–orbit coupling, a Hubbard U or long-range dispersion forces. Here r²SCAN relaxes each crystal first and searches its magnetic orders. B3LYP then relaxes it again on a coarser k-mesh, and its energy is corrected to the usual mesh by the change that r²SCAN shows between the two. In HSE06, where we tested it, that leaves an error of about 2 meV per atom in an insulator, and up to 20 in a metal. Where both functionals give a crystal no moments and a gap of over 0.15 eV, and r²SCAN shows that the coarser mesh displaces its structure, that is corrected in the same way.", "caveats": ["Holding 4f in the core can leave false steps in formation energy against La and Lu, which keep it in the valence. We haven't measured them in B3LYP. A frozen 4f shell overstates the lanthanides' contraction. In our r²SCAN tests against measured cells, insulators' volumes were typically 2% too large with Pr or Nd and 1 to 2% too small with Dy to Tm, against 0.5% too large with Y, La or Lu.", "Our PAW files hold the 4f electrons of Tm in the core, as those of a trivalent ion, so its 4f moments and levels are left out unless a method treats that shell by name."]}, "notes": ["Tm is calculated as trivalent, with its 4f electrons held in the core, so their moment and levels are left out. Its PAW file is pslibrary's, regenerated by Quantum ESPRESSO 7.5's atomic code with an added f projector that was set by agreement with VASP.", "Holding 4f in the core can leave false steps in formation energy against La and Lu, which keep it in the valence. We haven't measured them in B3LYP. A frozen 4f shell overstates the lanthanides' contraction. In our r²SCAN tests against measured cells, insulators' volumes were typically 2% too large with Pr or Nd and 1 to 2% too small with Dy to Tm, against 0.5% too large with Y, La or Lu.", "B3LYP began from r²SCAN's result, and ran on a coarser k-mesh. Its energy is corrected to the usual mesh by the change that r²SCAN shows between the two, which in a metal leaves it uncertain by 5 to 20 meV per atom."], "structure": {"origin_choice": 2, "cell": {"a": 5.075, "b": 6.315, "c": 5.115}, "sites": [["Tm", "2a", 0.25, 0.25, 0.1558], ["Au", "2b", 0.25, 0.75, 0.1588], ["Au", "4e", 0.25, 0.5071, 0.659]], "relaxed_in": "B3LYP", "starting_structure": "a calculated one from the Materials Project", "before_relaxation": {"space_group": "Pmmn", "origin_choice": 2, "cell": {"a": 4.958, "b": 6.078, "c": 5.097}, "sites": [["Tm", "2a", 0.25, 0.25, 0.1543], ["Au", "2b", 0.25, 0.75, 0.1644], ["Au", "4e", 0.25, 0.5051, 0.6612]]}}, "values": {"volume_Å3_per_atom": 20.49, "density_g_per_cm3": 15.39, "formation_energy_eV_per_atom": -0.793, "band_gap_eV": 0.0, "magnetic_order_without_4f_moments": "none"}, "notes_on_the_results": {"notes": ["Relaxed TmAu₃: space group Pmmn, 8 atoms in the primitive cell, 20.49 Å³ per atom, 15.39 g/cm³", "Neighbours: Tm has 12 Au at 3.00 to 3.16 Å [anticuboctahedron]. Au1 has 8 Au (4 at 2.98 and 4 at 3.15 Å) and 4 Tm (2 at 3.00 and 2 at 3.16 Å) [anticuboctahedron]. Au2 has 8 Au at 2.98 to 3.25 Å and 4 Tm (1 at 3.02, 1 at 3.04 and 2 at 3.11 Å) [anticuboctahedron].", "Formation energy: −0.793 eV per atom, from hcp Tm (space group P6_3/mmc, with weak ferrimagnetic 5d moments in B3LYP) and fcc Au (space group Fm-3m).", "Magnetism: no moments. Tm's 4f moment is left out, since its 4f electrons are held in the core. No lower state with moments came from a search in r²SCAN.", "r²SCAN had relaxed the crystal to 19.16 Å³ per atom.", "Band gap (B3LYP): none, so it is a metal."]}, "run_times": {"this_calculation": ["The learned potential PET-OMat, first guess at the structure, which DFT may not use (8 atoms): 9 s on 4 vCPUs (AMD EPYC).", "Our DFT code, r²SCAN single point, 7 runs (8 atoms): from 5 s (200 k-points, light settings) to 24 s (560 k-points) on 4 vCPUs, summing to 82 s.", "Our DFT code, r²SCAN relaxation, 2 runs (8 atoms, 5 steps): 9 s (240 k-points) and 11 s (588 k-points) on 16 vCPUs (AMD EPYC).", "Our DFT code, B3LYP relaxation (8 atoms, 72 k-points, 8 steps): 8.2 min on 16 vCPUs (Intel Xeon).", "Together these used 2.4 vCPU-hours."]}}